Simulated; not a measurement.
{"material": "amorphous In₆₄Sn₂₄Ga₁₂ oxide", "nominal_atomic_percent": {"Ga": 4.58, "In": 24.43, "O": 61.83, "Sn": 9.16}, "how_its_cells_were_made": "The learned potential PET-MAD-S 1.6 cooled 6 melts of about 101 atoms (starting temperature 3200 to 3900 K) at 71 to 230 K/ps, with its pressure corrected to DFT's, to 45% of their starting temperature, and then to 300 K in a few ps. VASP, in r²SCAN+rVV10 without spin, then relaxed each glass's atoms and volume at 0 K. Springs kept the hot anions from pairing. So fast a quench leaves more disorder than a real glass has, and the composition may really crystallise or unmix.", "cell": "Number 3 of 6. One cell's values scatter about the glass's.", "atoms_in_the_cell": {"Ga": 5, "In": 25, "O": 63, "Sn": 9}, "structure": {"method": "A learned potential's quench, last relaxed in r²SCAN+rVV10 by our DFT code.", "cubic_cell_side_angstrom": 10.967, "positions_angstrom": {"Ga": [[2.86, 7.32, 4.3], [8.58, 6.72, 7.86], [7.62, 1.42, 5.07], [6.15, 6.53, 5.27], [7.19, 8.96, 3.98]], "In": [[6.83, 4.19, 6.93], [2.35, 2.07, 2.27], [6.75, 9.52, 7.31], [4.09, 10.12, 4.47], [8.29, 9.77, 1.19], [10.42, 9.69, 7.25], [7.83, 2.36, 1.73], [1.41, 6.69, 9.37], [8.31, 1.28, 8.12], [5.37, 6.43, 9.08], [10.54, 3.97, 1.14], [4.67, 1.49, 6.73], [2.62, 3.6, 9.78], [1.29, 3.95, 4.56], [5.28, 0.64, 2.0], [5.63, 1.71, 9.81], [2.28, 9.41, 1.38], [8.27, 4.19, 9.99], [0.08, 3.69, 7.76], [3.53, 5.39, 6.75], [5.18, 7.54, 1.82], [10.31, 0.34, 3.32], [5.01, 3.51, 4.26], [8.76, 4.65, 4.59], [2.44, 0.51, 9.3]], "O": [[10.35, 6.01, 8.13], [4.32, 6.31, 4.8], [4.38, 4.89, 9.98], [8.23, 3.0, 5.83], [4.54, 0.37, 10.97], [9.82, 0.12, 1.21], [0.65, 2.19, 1.14], [0.86, 4.61, 2.59], [8.55, 1.44, 3.51], [7.07, 0.61, 1.01], [0.97, 8.09, 7.74], [6.59, 8.31, 5.57], [1.88, 4.85, 8.18], [1.28, 4.96, 10.84], [9.9, 0.19, 8.94], [0.67, 9.69, 2.86], [5.81, 1.62, 4.91], [10.55, 0.05, 5.6], [3.22, 0.9, 5.26], [1.35, 2.78, 6.41], [6.57, 3.26, 10.84], [1.37, 10.73, 10.87], [3.36, 7.1, 8.17], [6.48, 2.38, 7.97], [10.61, 4.72, 5.69], [9.15, 3.23, 8.35], [8.63, 4.16, 2.47], [9.34, 5.47, 0.26], [3.3, 0.21, 2.52], [3.08, 3.48, 3.62], [6.85, 7.31, 3.13], [10.52, 8.15, 5.36], [9.26, 2.56, 0.06], [9.37, 7.94, 1.45], [3.79, 1.98, 8.69], [0.83, 1.78, 3.89], [5.93, 10.19, 3.46], [3.68, 8.49, 3.04], [5.68, 2.87, 2.31], [6.42, 5.84, 0.95], [4.52, 3.59, 6.34], [3.86, 5.74, 1.78], [3.52, 2.94, 0.61], [8.72, 8.55, 7.79], [5.56, 5.9, 7.06], [4.75, 10.19, 6.65], [8.84, 9.55, 3.46], [4.0, 8.49, 0.37], [3.58, 9.78, 9.07], [1.47, 7.57, 0.33], [9.44, 6.36, 3.49], [6.62, 10.89, 9.09], [6.0, 8.31, 8.86], [1.63, 10.68, 7.42], [1.91, 5.98, 5.5], [6.58, 8.82, 0.66], [6.58, 4.83, 4.57], [1.37, 7.15, 3.12], [0.97, 2.22, 9.33], [7.88, 0.13, 6.41], [7.42, 5.68, 8.88], [8.11, 5.95, 6.25], [2.67, 8.79, 5.45]], "Sn": [[10.73, 1.05, 10.67], [1.89, 6.0, 1.53], [5.3, 9.59, 10.23], [3.0, 8.99, 7.38], [10.44, 8.11, 3.28], [5.04, 4.29, 0.88], [8.25, 6.25, 1.82], [0.21, 6.61, 6.35], [1.33, 0.93, 5.74]]}}, "density": {"method": "The volume that VASP's r²SCAN+rVV10 gave after the learned potential's quench.", "known_error": "It was 4% from the measured density (root mean square) in 45 oxide glasses and dense films.", "g_per_cm3": 6.67}, "thermal_conductivity": {"method": "Calculated by the harmonic theory of Allen and Feldman, in r²SCAN+rVV10 without spin, by our plane-wave PAW DFT code. That relaxed the cell's atoms again at its volume, to 0.003 eV/Å, and found its force constants by perturbation theory, at 500 eV and Γ. They were interpolated to 4×4×4 wavevectors, with the long-ranged forces of the Born charges. A mode's diffusivity sums its couplings to the others by the heat flux, and we gave that sum's delta function a Gaussian's standard deviation of 1 meV, which is four spacings of the lower half of the modes. The modes have Bose–Einstein statistics, and the structure is frozen at every temperature. Anharmonicity, the long free paths of sound waves, any electrons' heat and a film's interfaces are left out.", "known_error": "It usually reads low, and it failed its check on films. For about 55 bulk oxide glasses at room temperature, it gave a median 0.8 of the measured value, and 0.65 to 1.1 for eight in ten. About a quarter of those were measured as diffusivities, which we multiplied by our own heat capacities. For 19 oxide and nitride films the median was 0.8 too, but that range was 0.5 to 1.6, and it predicted the changes between one laboratory's films no better than assuming none. In–Zn and In–Ga–Zn oxides read 0.45 to 0.75, and no oxide of Hf or Zr could be checked. Other temperatures are nearly unchecked, and the cold values can be much lower still, as Si₃N₄'s was at 100 K.", "at_300_k_w_per_m_k": 0.778, "along_x_y_and_z_at_300_k_w_per_m_k": [0.793, 0.804, 0.737], "by_temperature_w_per_m_k": {"100 K": 0.439, "150 K": 0.575, "200 K": 0.668, "250 K": 0.733, "300 K": 0.778, "400 K": 0.832, "500 K": 0.861, "600 K": 0.878}}, "dielectric_response": {"method": "Perturbation theory in r²SCAN+rVV10 by our DFT code, on a shifted 2×2×2 mesh, with the ions' part from the harmonic modes at Γ. One soft mode can dominate that part in a cell.", "known_error": "These weren't themselves checked against measurements. In 356 oxide cells both constants were a median 2% above those of a method in VASP, whose static constant erred by about 25% against measured oxides. That one was 1.6 to 1.8 times too high for five of nine films with much La or Zr, and only 0.4 to 0.6 of the four highest measured constants, those of Nb₂O₅, SrTa₂O₆, LaLuO₃ and a bismuth borate.", "electronic_dielectric_constant": 4.36, "static_dielectric_constant": 15.7, "mean_born_charges_e": {"Ga": 2.96, "In": 3.3, "O": -2.11, "Sn": 3.98}}, "notes_on_the_results": {"remarks": ["1 of the 6 melts showed Bragg peaks at first, and ended amorphous only when cooled again, faster."]}, "run_times": ["r²SCAN+rVV10 relaxation, perturbation theory with a field and Allen–Feldman sums in our DFT code (102 atoms): 779 s on 16 vCPUs (AMD EPYC)."]}